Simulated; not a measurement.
{"formula": "Rb4Ce3YS8", "space_group": "R-3m", "property": "refractive index and optical absorption", "method": {"name": "r²SCAN+rVV10 by independent particles, moved to HSE06's gap, without excitons, local fields, phonons or spin–orbit coupling", "program": "dft", "known_error": "We have no test on magnets, and in our tests on 54 other crystals with direct gaps over 1.2 eV, it missed the refractive index measured below the gap by 3% on average."}, "notes": ["Spin–orbit coupling, which is left out, splits a partly filled f shell, and may change the gap and this spectrum markedly.", "The onsets share the error of HSE06's gap. We have no test on such magnets, and in our tests on 44 magnetic insulators of 3d metals HSE06 missed the measured gap by 0.7 eV on average.", "The remaining notes are on the crystal's structure and ground state.", "r²SCAN leaves the 4f electron of trivalent Ce at the Fermi level, which can make an insulator a metal. A partly filled 4f shell has several states in r²SCAN, and a calculation can end in one that is up to 0.1 eV per atom above the lowest.", "Beside the open 4f shell of trivalent Ce, Eu or Yb, the gap in r²SCAN+rVV10 usually opens at the 4f levels, and was 4 to 8 times too narrow in our tests on five oxides.", "r²SCAN+rVV10 can choose the wrong magnetic order, or give one to a crystal that really has none."], "caution": "Some of these results are doubtful; see the notes after them.", "structure": {"cell": {"a": 8.39, "c": 22.817}, "sites": [["Rb", "3a", 0, 0, 0], ["Rb", "9e", 0.5, 0, 0], ["Ce", "9d", 0.5, 0, 0.5], ["Y", "3b", 0, 0, 0.5], ["S", "6c", 0, 0, 0.2333], ["S", "18h", 0.1621, 0.8379, 0.5657]], "relaxed_in": "r²SCAN+rVV10", "starting_structure": "a calculated one from the Alexandria database"}, "values": {"refractive_index_at_long_wavelengths": 1.99, "electronic_permittivity": 3.98, "refractive_index_at_589_nm": 2.05, "refractive_index_at_589_nm_by_polarisation": {"across c": 2.08, "along c": 1.98}, "birefringence_at_long_wavelengths": 0.086, "birefringence_at_589_nm": 0.1, "abbe_number": 24, "onset_of_direct_absorption_at_1_per_μm_eV": 3.07, "onset_above_band_gap_eV": 0.12, "onset_of_direct_absorption_at_10_per_μm_eV": 5.41, "direct_absorption_at_589_nm_per_μm": 0, "efficiency_of_an_ideal_solar_cell_0.5_μm_thick_by_direct_absorption_percent": 3.5}, "ground_state": {"method": "r²SCAN+rVV10", "program": "dft", "energy_above_hull_meV_per_atom": 5, "magnetic_order": "ferrimagnetic", "kind_of_order_is_decided_in_this_method": false}, "notes_on_the_results": {"notes": ["Every transition is moved up by 2.17 eV, which makes the least direct gap 2.95 eV, as in HSE06. That is also its band gap. The calculated cell is nearly 4 copies of a smaller one, whose bands it folds together, so the least direct gap here may be an indirect gap of that smaller cell.", "The transition across r²SCAN+rVV10's least direct gap, at Γ in this cell's folded zone, is weak: its Kane energy 2|p|²/m is 0.02 eV, as a mean over polarisations (0.02 across c and 0.00 along c). The first transition at that point whose mean Kane energy is 1 eV or more lies 2.33 eV higher.", "Some polarisation reaches 1 per μm at 3.05 eV, and at 3.57 eV all of them do, a spread of 0.53 eV. By axis, it is first reached at 3.06 eV across c and 3.22 eV along c.", "Up to 10 eV, the mean ε₂, smoothed by 0.1 eV, has peaks of 0.26 at 3.3 eV, 5.5 at 6.2 eV and 6.9 at 8.8 eV.", "Sunlight (AM1.5G) offers 2.2 mA/cm² above the band gap of 2.95 eV, of which a film 500 nm thick on a mirror, with no reflection at its front, absorbs 1.4. With only the radiative loss of a perfect absorber with that gap, a film's efficiency would be 3.5%. That is as uncertain as the absorption near the edge.", "The shift exceeds the gap that it corrects, so the strength of the absorption near the edge is uncertain. Where that absorption is strong, the index is uncertain too, even at long wavelengths. In a magnet one shift for all transitions is crude, and those within an ion's own shell, which colour many such crystals, are missing. r²SCAN+rVV10 misplaces the f levels of Ce, so the transitions from or to them are unreliable.", "The order of its spins splits polarisations that the given structure makes alike, so the spread of the onsets is unsure, and the birefringence may owe something to that order.", "The remaining notes are on the crystal's structure and ground state.", "The magnetic order is undecided, since the lowest states are too close to rank with confidence.", "The magnetic order is in doubt, since the runs that ranked the orders may have filled the orbitals differently."]}, "run_times": {"this_property": ["HSE06 single point with band energies (16 atoms, 16 k-points, bands at 3 k-points, spin-polarised): 4.2 min on 16 vCPUs (AMD EPYC).", "r²SCAN+rVV10 single point with independent-particle optics, 2 runs (16 atoms, 98 k-points, spin-polarised): 88 s (1 k-point for the optics, 67 empty bands) and 18 min (123 empty bands, k·p interpolation between the k-points) on 16 vCPUs.", "Together these used 6.2 vCPU-hours."]}}